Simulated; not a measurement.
{"material": "amorphous As₄₇Ge₁₁Se₂₅.₆Te₁₆.₄", "family": "chalcogenide glasses", "design": {"Ge": 11, "As": 47, "Sb": 0, "Si": 0, "Ga": 0, "chalcogens": {"Se": 61, "Te": 39}}, "nominal_atomic_percent": {"As": 47, "Ge": 11, "Se": 25.62, "Te": 16.38}, "method": "A learned potential (a NEP fitted to r²SCAN-D3) cooled 16 melts of about 400 atoms from 1400 K at 0.5 K/ps in LAMMPS. The melts were cooled under 0.1 GPa, which was then released. The densities and neighbours are the potential's, at 300 K, over the 16 that stayed amorphous. The mean coordination counts an atom's neighbours, which lie within 1.18 times the sum of the covalent radii. The neighbours are counted in the same way. The rest are means over small cells, which the potential quenched faster. r²SCAN-D3 in the DFT code relaxed the atoms without spin, in a cell whose volume the potential had set, and HSE06 was run on the result. A gap lies between a cell's highest filled and lowest empty levels at Γ. The gap without tail states leaves about four orbitals per hundred atoms out of each band. The formation energy is from the elements' crystals, with no correction. The quench is many orders of magnitude faster than any real melt's, and the glass has no hydrogen or pores, so a deposited film may be denser or lighter. This composition may crystallise or unmix when it is really melted. In tests r²SCAN-D3 lowered the potential's resting cells by 20 to 75 meV/atom, so the potential's structures are approximate.", "check_against_measurements": {"summary": "This method's density was compared with 44 bulk chalcogenide glasses. It was 5% low on average and 12% low at worst, and a change between any two was off by 4.4% (root mean square). Between like glasses of one series it did no better than keeping the volume of an atom constant. The error follows the composition, for a reason that is unchecked. Ge–As–Se glasses with at most 25% Ge and at least 60% Se were 6 to 10% too light and GeS₂ 12%, while selenides with 33 to 40% Ge were within 2%, glasses with Ga within about 3%, and tellurides 0 to 5% too light. The number density is the same quantity over the known mean mass, so it has the same errors. No deposited film was compared, and nor was any gap, formation energy or coordination number.", "properties": {"density": {"bar": "met", "least_change_taken_as_resolved": "13%"}, "number density": {"bar": "met", "least_change_taken_as_resolved": "13%"}}}, "density_g_per_cm3": {"mean": 4.622, "standard_error": 0.011}, "atoms_per_nm3": {"mean": 33.007, "standard_error": 0.075}, "mean_coordination": {"mean": 2.72, "standard_error": 0.002}, "formation_energy_ev_per_atom": {"mean": 0.028, "standard_error": 0.004}, "r2scan_gap_ev": {"mean": 0.861, "standard_error": 0.041}, "r2scan_gap_without_tail_states_ev": {"mean": 1.356, "standard_error": 0.017}, "hse06_gap_ev": {"mean": 1.222, "standard_error": 0.048}, "hse06_gap_without_tail_states_ev": {"mean": 1.765, "standard_error": 0.018}, "each_glass_density_g_per_cm3": [4.626, 4.584, 4.604, 4.651, 4.574, 4.67, 4.681, 4.645, 4.647, 4.694, 4.609, 4.583, 4.631, 4.617, 4.536, 4.605], "neighbours": {"As": {"As": {"number": 1.735, "distance_angstrom": 2.511}, "Ge": {"number": 0.243, "distance_angstrom": 2.484}, "Se": {"number": 0.584, "distance_angstrom": 2.43}, "Te": {"number": 0.472, "distance_angstrom": 2.665}}, "Ge": {"As": {"number": 1.038, "distance_angstrom": 2.484}, "Ge": {"number": 0.054, "distance_angstrom": 2.533}, "Se": {"number": 2.122, "distance_angstrom": 2.396}, "Te": {"number": 0.756, "distance_angstrom": 2.634}}, "Se": {"As": {"number": 1.072, "distance_angstrom": 2.43}, "Ge": {"number": 0.911, "distance_angstrom": 2.396}, "Se": {"number": 0.002, "distance_angstrom": 2.367}, "Te": {"number": 0.024, "distance_angstrom": 2.612}}, "Te": {"As": {"number": 1.356, "distance_angstrom": 2.665}, "Ge": {"number": 0.508, "distance_angstrom": 2.634}, "Se": {"number": 0.038, "distance_angstrom": 2.612}, "Te": {"number": 0.189, "distance_angstrom": 2.832}}}, "small_cells": {"asked": 6, "relaxed": 6, "with_hse06": 6, "whose_relaxation_ended_early": 0, "with_crystalline_order": 0}, "run_times": ["a learned potential's quench at 0.5 K/ps in LAMMPS, 4 melts to a run, 4 runs (399 to 401 atoms): 7,235 to 7,463 s each on 4 vCPUs (AMD EPYC).", "a learned potential's quench of 6 small cells in LAMMPS (81 atoms): 299 s on 4 vCPUs (AMD EPYC).", "r²SCAN-D3 relaxation, 6 runs (80 to 82 atoms): 138 to 464 s each on 16 vCPUs (AMD EPYC, Intel Xeon).", "r²SCAN-D3 single point, 6 runs (80 to 82 atoms): 11 to 21 s each on 16 vCPUs (AMD EPYC, Intel Xeon).", "HSE06 single point, 6 runs (80 to 82 atoms): 37 to 116 s each on 16 vCPUs (AMD EPYC, Intel Xeon)."]}